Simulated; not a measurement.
{"formula": "Ag5InTe6", "space_group": "C2/m", "property": "orbital make-up of the electronic states", "method": {"name": "r²SCAN+rVV10, with Löwdin's projections of the states", "program": "our DFT code", "known_error": "In our tests on 61 crystals, our DFT code and VASP agreed within 0.05 eV on a centre and 1 point on a share nine times in ten, but another choice of orbitals often changes a share by 10 to 60% of itself, and typically moves a centre by 0.1 eV, or by 0.3 for an early metal's d and 0.7 for a metal's p."}, "notes": ["Our DFT code projects the states on free atoms' orbitals, made orthogonal by Löwdin's method, and our own script averages over energy, so counts and shares are approximate.", "A shell's centre is the mean energy of the middle 80% of its filled states, over all its element's atoms, and its marks are the means around their 10% and 90% points. Its count includes its share of the bonds, so a formally empty shell has one too.", "Energies are from the Fermi level, and states are counted down to −12 eV, or −17 for In 5s, In 5p, Te 5s and Te 5p. A shell may have gaps between its marks, so its centre is a mean and needn't be a level. Weight in a distant band can pull a mark far out, and the centre too.", "Densities of states are of both spins, and are converged to about 5%, except beside narrow peaks and in dips. Those at the Fermi level are averaged over about 0.1 eV, so beside a steep edge they take in its tail.", "The rest of the states lies in shells that aren't named, such as most elements' outer s, or in no orbital, as between the atoms. Most metals' empty p shells aren't projected on, so their neighbours' counts and shares take in part of that weight.", "These states are calculated without spin–orbit coupling, which would split In 5p and Te 5p."], "values": {"filled_shells": {"Ag 4d": {"electrons_per_atom": 9.8, "centre_eV": -4.45, "lower_mark_eV": -5.3, "upper_mark_eV": -3.2}, "In 5s": {"electrons_per_atom": 1.2, "centre_eV": -5.7, "lower_mark_eV": -11.0, "upper_mark_eV": -2.4}, "In 5p": {"electrons_per_atom": 1.8, "centre_eV": null, "lower_mark_eV": null, "upper_mark_eV": -1.0}, "Te 5s": {"electrons_per_atom": 1.8, "centre_eV": -11.28, "lower_mark_eV": -12.0, "upper_mark_eV": -7.0}, "Te 5p": {"electrons_per_atom": 4.5, "centre_eV": -2.78, "lower_mark_eV": -5.5, "upper_mark_eV": -0.5}}, "states_at_the_fermi_level_per_eV_per_atom": 0.4, "mean_states_per_eV_per_atom_in_ranges_from_the_fermi_level": {"−1.5 to 0 eV": 0.59, "−0.3 to 0 eV": 0.49, "0 to 0.3 eV": 0.42, "0 to 1.5 eV": 0.3}, "shares_at_the_fermi_level_percent": {"Te 5p": 75, "Ag 4d": 14, "In 5p": 2, "Te 5s": 2, "In 5s": 1, "the rest": 7}, "states_at_the_fermi_level_per_eV_per_atom_of_its_element": {"Ag 4d": 0.13, "In 5s": 0.063, "In 5p": 0.091, "Te 5s": 0.013, "Te 5p": 0.6}}, "structure": {"cell": {"a": 7.286, "b": 12.351, "c": 7.2, "beta": 110.24}, "sites": [["Ag", "2a", 0, 0, 0], ["Ag", "4g", 0, 0.342, 0], ["Ag", "4h", 0, 0.1713, 0.5], ["In", "2d", 0, 0.5, 0.5], ["Te", "4i", 0.2195, 0, 0.7346], ["Te", "8j", 0.2286, 0.3308, 0.7614]], "relaxed_in": "r²SCAN+rVV10", "starting_structure": "a calculated one from the Alexandria database"}, "ground_state": {"method": "r²SCAN+rVV10", "program": "our DFT code", "energy_above_hull_meV_per_atom": 50, "magnetic_order": "none"}, "notes_on_the_results": {"notes": ["Part of In 5p lies far down, among the s bands, which pull its lower mark down to −11.6 eV, and can pull its centre too, which comes out at −5.49 eV, so neither is given as a value.", "Within 1.5 eV of the Fermi level the density of states, per eV and atom and averaged over about 0.1 eV, is highest (0.65) at −0.70 eV. Within 1.5 eV of the Fermi level it is lowest (0.13) at the upper end of that range."]}, "run_times": {"this_property": ["Our DFT code, r²SCAN+rVV10 single point with density of states (12 atoms, 6×6×6 k-mesh, 1,210-point k-mesh for the density of states): 73 s on 16 vCPUs (Intel Xeon)."]}}